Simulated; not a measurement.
{"formula": "CuMgPt2O6", "space_group": "Cmmm", "property": "band gap", "method": {"name": "HSE06, without phonons or spin–orbit coupling, but for the values that name the coupling", "program": "dft", "known_error": "In our tests on nine magnetic oxides of copper, HSE06's gap was always wider than the measured one, by 1.4 eV on average."}, "notes": ["Whether the gap is direct is judged in the zone of the magnetic cell, which is twice as large as the crystal's primitive cell and folds its bands.", "That is with the moments along c, and is only an estimate, since a magnet's band edges may be other states in the two methods.", "The remaining notes are on the crystal's structure and ground state.", "r²SCAN can choose the wrong magnetic order, or give one to a crystal that really has none."], "values": {"band_gap_eV": 2.3, "gap_type": "indirect", "least_direct_gap_eV": 2.48, "band_gap_with_spin_orbit_eV": 2.33, "sizes_of_the_largest_moments_within_atomic_spheres_μB": {"Cu": 0.68}}, "structure": {"cell": {"a": 6.974, "b": 9.858, "c": 3.15}, "sites": [["Cu", "2a", 0, 0, 0], ["Mg", "2b", 0.5, 0, 0], ["Pt", "4f", 0.25, 0.25, 0.5], ["O", "4j", 0, 0.3546, 0.5], ["O", "8p", 0.2032, 0.127, 0]], "relaxed_in": "r²SCAN", "starting_structure": "a guess, made by putting other elements into another crystal's structure, and relaxing or resizing it with learned potentials"}, "ground_state": {"method": "r²SCAN", "program": "dft", "energy_above_hull_meV_per_atom": 0, "band_gap_eV": 0.87, "band_gap_with_spin_orbit_eV": 0.9, "magnetic_order": "antiferromagnetic"}, "notes_on_the_results": {"notes": ["The gap with spin–orbit coupling is HSE06's, plus the 0.03 eV that the coupling adds to the gap in r²SCAN on this structure."]}, "run_times": {"this_property": ["HSE06 single point with band energies (20 atoms, 45 k-points, bands at 7 k-points, spin-polarised): 51 s on 16 vCPUs (AMD EPYC)."]}}